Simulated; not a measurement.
{"material": "amorphous SiO₂/largely crystalline HfO₂ with an oxide layer of 50% La and 50% Lu", "family": "dipole layers between amorphous silica and largely crystalline hafnia", "design": {"dopant": "La", "codopant": "Lu", "share": 50}, "added_cations_1e14_per_cm2": {"La": 3.63, "Lu": 3.63}, "method": "Learned potentials made this structure. NEP89 quenched the two films, and PET-MAD relaxed them, and then, with every mass set to 25 u, melted the middle of the stack at 5000 K, held it at 3200 K for 4.5 ps, cooled it to 1400 K in 9 ps and then to 100 K, and relaxed it. r²SCAN at 500 eV (PAW, Γ point, dipole correction) then relaxed it for up to 12 steps, towards 0.12 eV/Å. Atoms tagged 0 stayed where the potentials put them, and those tagged 2 moved as one body. The undoped stacks' and crystalline oxides' values were calculated beforehand in the DFT code, with the same PAW files. A threshold shift is the vacuum step of a blank, which is the same stack with a layer of HfO₂, less this stack's.", "check_against_measurements": "This method missed its check: for six elements, differences between mean shifts were 0.32 V off, where 0.25 was allowed and predicting no change gives 0.44. That supports a large change's direction, and not its size. The other quantities are unchecked. No measured shift was compared for Lu.", "limits": "There is no silicon channel, gate metal or fixed charge, and the layer was put at the interface by hand. The potentials have no explicit long-range electrostatics. PET-MAD's energies favour large dipoles more than r²SCAN's do, so it probably exaggerates differences between layers. The slab's free faces can set its gap. The melt's height is fixed by an assumed volume for each oxide, which the added thickness mostly repeats.", "note": "This is one small glass. Its step scatters from glass to glass by 0.6 to 1.2 V, depending on the layer, so only the mean of many is a prediction. A state's shares are as the DFT code divides it among the atoms, and another division would give other shares.", "zero_of_the_shifts": "The blank only adds HfO₂ to HfO₂, which should shift nothing, yet its vacuum step lies 0.26 ± 0.05 V from that of the stack with no layer, for an unknown cause. So the zero of these shifts is unsure by about that much, and those from the blank were mostly more negative than the measured ones.", "threshold_shift_of_all_cells_V": {"mean": -0.413, "standard_error": 0.068, "cells": 128, "mean_from_the_stack_with_no_layer": -0.148}, "r2SCAN": {"vacuum_step_hafnia_less_silica_eV": -1.599, "slab_gap_eV": 3.781, "highest_filled_state_shares": {"O": 0.87, "Si": 0.0, "Hf": 0.01, "Lu": 0.12, "La": 0.0}, "lowest_empty_state_shares": {"O": 0.4, "Si": 0.0, "Hf": 0.6, "Lu": 0.0, "La": 0.0}, "threshold_shift_V": 0.454, "largest_force_left_eV_per_angstrom": 0.064, "dopants": {"La": {"effective_coordination_number": 5.13, "oxygen_bond_angstrom": 2.405, "share_of_its_oxygens_on_Si": 0.39, "share_of_its_oxygens_on_Hf": 0.5}, "Lu": {"effective_coordination_number": 5.28, "oxygen_bond_angstrom": 2.221, "share_of_its_oxygens_on_Si": 0.38, "share_of_its_oxygens_on_Hf": 0.44}}, "Si_O_Si_bridges": 44, "oxygens_on_one_Si": 8, "O_O_bonds": 0}, "structure_from_the_learned_potentials": {"cell_angstrom": [10.5, 10.5, 29.0], "elements": "O O O O O O O O O Si O O Si Si O Si Si Si O O O O O O O Si O O O O O Si O O O O O O O O O O Si Si Si O Si O O O Si O O O Si Si O O Si Si Si O Si O Si Si O O Si O Si Si O Hf O O Hf Hf Hf O O Hf Hf O O O O Hf O O O O Hf Hf Hf Hf Hf O O O O Hf Hf O O O Hf O Hf O O O Hf Hf O O Hf O O Hf O Hf O O O Hf Hf O O O O O O Hf O O O O O O O O O O Lu O La Lu O Lu O O La O O O La O O O O La O Lu", "tags": "01101110110101000101001000100111001000011100110111111101000100000100111121112212122111121122111111222112222212221121222222121221111122122212111111111111111111111111", "positions_angstrom": [[2.528, 2.356, 7.789], [2.607, 2.844, 12.174], [2.396, 8.672, 13.769], [9.384, 2.866, 5.516], [2.8, 7.987, 11.089], [10.472, 2.891, 12.455], [0.728, 0.691, 12.282], [5.701, 1.542, 8.174], [4.56, 1.674, 10.392], [1.637, 7.827, 9.973], [9.777, 0.232, 5.785], [0.767, 6.579, 10.519], [1.121, 2.605, 8.563], [9.904, 1.398, 13.004], [4.651, 5.591, 5.246], [5.046, 5.304, 8.4], [5.757, 1.38, 6.561], [9.624, 9.316, 9.778], [10.267, 6.33, 7.601], [7.154, 2.136, 10.272], [6.161, 8.542, 7.903], [0.676, 4.146, 8.406], [2.121, 4.848, 13.816], [8.3, 8.687, 6.234], [2.06, 7.514, 8.387], [2.782, 2.344, 6.17], [3.521, 10.372, 11.974], [6.246, 7.569, 5.46], [6.214, 5.723, 7.368], [9.038, 7.874, 10.187], [4.81, 8.378, 12.771], [7.602, 0.875, 11.201], [2.756, 3.814, 5.482], [6.211, 10.37, 6.087], [8.765, 10.452, 10.554], [10.495, 1.789, 7.721], [9.468, 9.701, 8.24], [2.093, 6.323, 6.077], [4.251, 1.66, 5.948], [4.694, 9.485, 9.77], [1.184, 2.126, 10.086], [6.471, 7.926, 10.775], [6.706, 8.83, 6.407], [8.045, 3.649, 6.102], [2.993, 3.466, 13.658], [7.182, 8.491, 13.551], [3.29, 5.213, 6.065], [6.293, 6.14, 12.817], [2.702, 2.216, 14.707], [4.822, 6.691, 9.246], [4.73, 0.149, 10.919], [5.469, 4.006, 9.301], [0.734, 9.201, 10.05], [9.351, 6.276, 12.357], [1.117, 7.121, 7.115], [3.263, 8.792, 12.423], [1.428, 1.684, 5.521], [7.371, 4.934, 5.274], [9.78, 4.975, 8.368], [1.277, 2.144, 11.671], [6.162, 5.963, 5.763], [6.855, 2.518, 6.126], [9.676, 9.382, 6.669], [8.59, 4.231, 7.542], [10.389, 1.69, 6.089], [5.581, 8.142, 9.406], [3.717, 4.89, 7.595], [0.492, 8.458, 6.424], [6.303, 7.678, 12.409], [9.172, 5.273, 9.836], [5.718, 2.423, 9.519], [9.653, 6.496, 10.819], [3.519, 9.15, 23.754], [3.419, 4.219, 18.087], [1.828, 2.864, 17.806], [10.412, 9.378, 16.412], [1.77, 2.75, 23.324], [1.771, 7.999, 23.321], [0.006, 3.99, 17.759], [7.022, 6.71, 23.69], [3.406, 2.855, 19.834], [3.519, 5.335, 22.223], [5.27, 7.998, 23.322], [0.313, 7.972, 19.366], [10.434, 2.784, 19.477], [3.19, 7.826, 18.933], [7.084, 6.003, 19.978], [0.024, 0.085, 22.223], [0.035, 0.314, 20.085], [1.598, 5.456, 17.96], [0.018, 3.9, 23.747], [5.269, 9.465, 21.934], [1.733, 1.661, 19.533], [3.702, 9.658, 18.273], [5.17, 6.691, 19.582], [10.323, 9.661, 18.387], [7.196, 4.728, 17.443], [9.056, 5.58, 17.991], [0.021, 6.711, 23.69], [3.522, 1.46, 23.696], [1.771, 4.214, 21.932], [8.55, 1.918, 19.623], [7.014, 9.731, 18.296], [8.773, 9.469, 21.93], [1.772, 1.488, 21.742], [8.774, 6.74, 21.736], [8.77, 2.748, 23.317], [0.021, 9.152, 23.748], [5.176, 1.857, 19.583], [7.018, 3.899, 23.743], [5.267, 1.486, 21.736], [7.022, 1.459, 23.687], [8.983, 6.733, 19.619], [1.736, 6.6, 19.61], [5.27, 6.737, 21.738], [4.831, 2.82, 17.741], [5.269, 2.749, 23.317], [8.77, 4.217, 21.929], [8.776, 1.489, 21.734], [0.02, 5.334, 22.222], [1.773, 6.736, 21.738], [7.021, 0.082, 22.221], [3.668, 9.766, 16.265], [3.52, 3.902, 23.749], [10.108, 3.567, 15.901], [7.019, 5.334, 22.222], [3.52, 0.084, 22.227], [0.033, 5.51, 20.164], [5.57, 8.433, 18.756], [6.839, 2.947, 19.785], [3.508, 5.5, 20.029], [9.945, 1.005, 14.538], [1.773, 9.463, 21.93], [8.772, 8.001, 23.318], [7.076, 0.336, 20.088], [3.52, 6.709, 23.694], [0.021, 1.46, 23.693], [5.268, 4.215, 21.927], [8.521, 8.432, 18.645], [7.021, 9.15, 23.747], [7.187, 9.408, 16.31], [3.514, 0.287, 20.023], [5.35, 5.406, 18.1], [3.607, 4.744, 16.155], [5.48, 9.269, 14.949], [8.344, 1.371, 12.568], [8.828, 7.889, 15.323], [5.678, 5.502, 14.696], [0.377, 6.659, 15.2], [4.739, 2.488, 15.626], [6.642, 3.638, 15.819], [5.964, 0.928, 15.014], [1.678, 0.017, 15.267], [8.454, 3.101, 17.831], [6.23, 0.111, 11.596], [4.572, 7.218, 15.209], [10.231, 4.88, 13.995], [8.717, 0.539, 18.052], [4.573, 3.759, 13.811], [1.75, 0.053, 18.088], [5.345, 0.413, 18.108], [8.041, 1.614, 15.868], [7.414, 6.107, 15.971], [2.568, 6.448, 15.255]]}, "structure_after_r2SCAN": {"cell_angstrom": [10.5, 10.5, 29.0], "elements": "O O O O O O O O O Si O O Si Si O Si Si Si O O O O O O O Si O O O O O Si O O O O O O O O O O Si Si Si O Si O O O Si O O O Si Si O O Si Si Si O Si O Si Si O O Si O Si Si O Hf O O Hf Hf Hf O O Hf Hf O O O O Hf O O O O Hf Hf Hf Hf Hf O O O O Hf Hf O O O Hf O Hf O O O Hf Hf O O Hf O O Hf O Hf O O O Hf Hf O O O O O O Hf O O O O O O O O O O Lu O La Lu O Lu O O La O O O La O O O O La O Lu", "tags": "01101110110101000101001000100111001000011100110111111101000100000100111121112212122111121122111111222112222212221121222222121221111122122212111111111111111111111111", "positions_angstrom": [[2.528, 2.356, 7.789], [2.591, 2.714, 12.141], [2.284, 8.799, 13.596], [9.384, 2.866, 5.516], [2.828, 7.971, 11.009], [10.456, 2.789, 12.349], [0.691, 0.576, 12.21], [5.701, 1.542, 8.174], [4.568, 1.717, 10.364], [1.62, 7.818, 9.958], [9.777, 0.232, 5.785], [0.738, 6.588, 10.532], [1.121, 2.605, 8.563], [9.888, 1.315, 12.925], [4.651, 5.591, 5.246], [5.046, 5.304, 8.4], [5.757, 1.38, 6.561], [9.618, 9.317, 9.775], [10.267, 6.33, 7.601], [7.177, 2.152, 10.252], [6.161, 8.542, 7.903], [0.676, 4.146, 8.406], [2.131, 4.624, 13.884], [8.3, 8.687, 6.234], [2.06, 7.514, 8.387], [2.782, 2.344, 6.17], [3.495, 10.398, 11.847], [6.246, 7.569, 5.46], [6.214, 5.723, 7.368], [9.01, 7.887, 10.188], [4.756, 8.394, 12.727], [7.589, 0.872, 11.168], [2.756, 3.814, 5.482], [6.211, 10.37, 6.087], [8.783, 10.475, 10.545], [10.495, 1.789, 7.721], [9.468, 9.701, 8.24], [2.093, 6.323, 6.077], [4.251, 1.66, 5.948], [4.665, 9.509, 9.687], [1.19, 2.043, 10.044], [6.428, 7.932, 10.72], [6.706, 8.83, 6.407], [8.045, 3.649, 6.102], [3.009, 3.268, 13.632], [7.124, 8.342, 13.462], [3.29, 5.213, 6.065], [6.078, 6.06, 12.646], [2.737, 2.008, 14.661], [4.78, 6.696, 9.214], [4.723, 0.174, 10.828], [5.496, 4.024, 9.294], [0.724, 9.192, 10.044], [9.292, 6.292, 12.355], [1.117, 7.121, 7.115], [3.228, 8.836, 12.321], [1.428, 1.684, 5.521], [7.371, 4.934, 5.274], [9.78, 4.975, 8.368], [1.276, 2.016, 11.619], [6.162, 5.963, 5.763], [6.855, 2.518, 6.126], [9.676, 9.382, 6.669], [8.59, 4.231, 7.542], [10.389, 1.69, 6.089], [5.534, 8.146, 9.368], [3.717, 4.89, 7.595], [0.492, 8.458, 6.424], [6.201, 7.609, 12.319], [9.164, 5.28, 9.831], [5.74, 2.445, 9.506], [9.62, 6.51, 10.815], [3.537, 9.086, 23.597], [3.515, 4.093, 18.058], [1.862, 2.846, 17.747], [10.361, 9.245, 16.294], [1.788, 2.686, 23.166], [1.788, 7.934, 23.164], [0.002, 3.956, 17.652], [7.039, 6.645, 23.533], [3.474, 2.732, 19.7], [3.537, 5.27, 22.066], [5.288, 7.934, 23.165], [0.325, 7.876, 19.179], [10.455, 2.714, 19.348], [3.21, 7.742, 18.772], [7.086, 5.936, 19.853], [0.041, 0.021, 22.066], [0.024, 0.251, 19.937], [1.714, 5.463, 17.7], [0.035, 3.836, 23.59], [5.286, 9.401, 21.777], [1.746, 1.577, 19.393], [3.72, 9.588, 18.158], [5.185, 6.645, 19.432], [10.309, 9.573, 18.244], [7.158, 4.593, 17.252], [9.02, 5.526, 17.807], [0.038, 6.647, 23.533], [3.539, 1.396, 23.539], [1.788, 4.15, 21.775], [8.593, 1.838, 19.475], [7.016, 9.652, 18.14], [8.79, 9.405, 21.773], [1.79, 1.423, 21.585], [8.791, 6.676, 21.578], [8.788, 2.684, 23.159], [0.039, 9.088, 23.59], [5.285, 1.754, 19.473], [7.035, 3.834, 23.586], [5.284, 1.422, 21.579], [7.039, 1.395, 23.53], [8.979, 6.642, 19.453], [1.754, 6.536, 19.434], [5.288, 6.673, 21.581], [5.096, 2.867, 17.725], [5.286, 2.684, 23.16], [8.787, 4.153, 21.771], [8.793, 1.425, 21.577], [0.037, 5.27, 22.064], [1.79, 6.672, 21.581], [7.038, 0.018, 22.064], [3.681, 9.663, 16.167], [3.538, 3.837, 23.592], [10.156, 3.522, 15.811], [7.037, 5.27, 22.064], [3.538, 0.019, 22.07], [0.068, 5.413, 19.962], [5.555, 8.43, 18.709], [6.918, 2.878, 19.757], [3.527, 5.419, 19.879], [9.966, 0.952, 14.461], [1.791, 9.398, 21.773], [8.789, 7.937, 23.161], [7.057, 0.28, 19.933], [3.538, 6.645, 23.536], [0.038, 1.395, 23.536], [5.285, 4.151, 21.77], [8.505, 8.392, 18.622], [7.038, 9.086, 23.59], [7.165, 9.193, 16.206], [3.539, 0.196, 19.893], [5.368, 5.442, 17.911], [3.712, 4.41, 16.087], [5.424, 9.098, 14.881], [8.305, 1.329, 12.572], [8.816, 7.731, 15.136], [5.582, 5.347, 14.536], [0.369, 6.506, 15.107], [4.758, 2.303, 15.609], [6.668, 3.472, 15.637], [5.976, 0.746, 14.93], [1.657, -0.112, 15.162], [8.467, 3.031, 17.708], [6.218, 0.096, 11.51], [4.401, 7.012, 15.122], [10.257, 4.776, 13.858], [8.709, 0.452, 17.891], [4.596, 3.524, 13.73], [1.747, -0.016, 17.965], [5.353, 0.378, 17.916], [8.028, 1.476, 15.708], [7.371, 5.942, 15.75], [2.506, 6.096, 15.501]]}, "run_times": ["melt and quench of 2 cells with the learned potential PET-MAD, 64 runs (164 atoms): 2,017 to 5,329 s each on 4 vCPUs (AMD EPYC, Intel Xeon).", "r²SCAN relaxation, 128 runs (164 atoms): 129 to 757 s each on 16 vCPUs (AMD EPYC, Intel Xeon).", "HSE06 single point, 4 runs (164 atoms): 446 to 732 s each on 16 vCPUs (AMD EPYC, Intel Xeon)."]}